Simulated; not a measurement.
{"formula": "KGaP2O7", "space_group": "P2_1/c", "property": "band gap under pressure", "method": {"name": "r²SCAN, from cells of slightly less and more volume with the shape and atoms relaxed, at 0 K", "program": "dft", "known_error": "In our tests of r²SCAN on nine mostly stiff crystals without moments, the gap's dE/d ln V was on average 1.0 eV from the measured one and its dE/dP 7 meV per GPa, though a soft crystal's error per GPa can be many times that."}, "notes": ["The remaining notes are on the crystal's structure and ground state.", "The gap in r²SCAN is typically 20 to 30% too narrow, by our tests."], "caution": "Some of these results are doubtful; see the notes after them.", "values": {"gap_slope_with_pressure_meV_per_GPa": 66.0, "gap_slope_with_log_volume_eV": -4.28, "least_direct_gap_slope_with_log_volume_eV": null, "hydrostatic_bulk_modulus_GPa": 64.9}, "structure": {"cell": {"a": 7.328, "b": 9.856, "c": 8.182, "beta": 106.81}, "sites": [["K", "4e", 0.1753, 0.1788, 0.0544], ["Ga", "4e", 0.2368, 0.5999, 0.2608], ["P", "4e", 0.1311, 0.5966, 0.8316], ["P", "4e", 0.4408, 0.6358, 0.6915], ["O", "4e", 0.0055, 0.5058, 0.2785], ["O", "4e", 0.0811, 0.737, 0.7533], ["O", "4e", 0.1424, 0.592, 0.0163], ["O", "4e", 0.3196, 0.6049, 0.5122], ["O", "4e", 0.3386, 0.5573, 0.8149], ["O", "4e", 0.3586, 0.0781, 0.7652], ["O", "4e", 0.4526, 0.7148, 0.2434]], "relaxed_in": "r²SCAN", "starting_structure": "a calculated one from the Materials Project"}, "ground_state": {"method": "r²SCAN", "program": "dft", "energy_above_hull_meV_per_atom": 0, "band_gap_eV": 5.49, "magnetic_order": "none"}, "notes_on_the_results": {"notes": ["With 2% less and more volume (steps of 0.02 in ln V), and the shape and atoms relaxed, the pressure changes by +1.34 and −1.25 GPa, which is a bulk modulus of 64.9 GPa. Each 1% of volume changes a by 0.47%, b by 0.26% and c by 0.29%, and the angles too.", "The r²SCAN gap changes by +83 meV when squeezed and by −88 meV when stretched, so dE/d ln V is −4.28 eV and dE/dP is 66.0 meV per GPa.", "The least direct gap changes by +79 meV when squeezed and by −104 meV when stretched. Those make no single slope. The squeezed side alone gives a dE/d ln V of −3.97 eV and the stretched side −5.19, and neither counts as a result.", "Its elastic constants didn't settle whether the structure is mechanically stable, and these results are for it with its symmetry kept."]}, "run_times": {"this_property": ["r²SCAN relaxation in a fixed cell, 7 runs (44 atoms, 72 k-points): from 36 s to 1.9 min (both of those: 6 steps) on 16 vCPUs, summing to 8.9 min.", "r²SCAN single point with band energies, 3 runs (44 atoms, 20 k-points): from 19 s (bands at 29 k-points) to 34 s (bands at 73 k-points) on 16 vCPUs, summing to 82 s.", "Together these used 2.8 vCPU-hours."]}}